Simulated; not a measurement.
{"material": "amorphous Al₀.₈Si₀.₂O₁.₆ on GaN", "family": "amorphous insulators on GaN and silicon carbide", "design": {"channel": "GaN", "host": "Al", "guest": "Si", "share": 0.2, "nitrogen": 0}, "what": "one periodic stack of amorphous Al₀.₈Si₀.₂O₁.₆ and GaN(0001), with two interfaces", "formula": "Al40Ga120H18N120O89Si10", "method": "Quenched from the melt with the learned potential PET-MAD, and partly relaxed in r²SCAN with the channel's inner planes held. The barriers use this stack's line-up, HSE06 edges for the channel, and dielectric-dependent PBE0 edges for the vibrating glass. The channel is two mirrored halves, whose backs are capped with hydrogen and face each other across a gap.", "check_against_measurements": {"summary": "Barriers for holes were compared with 18 photoemission values from three groups, mostly of simple oxides on GaN. A change of insulator within one group's values was 0.63 eV off, against 1.03 eV for predicting no change, but among the metal oxides alone it was hardly better than predicting no change. Barriers for electrons failed the same check (1.6 eV off, no better than no change), and oxynitrides, the interface's own dipole and the other properties are unchecked.", "properties": {"barrier for holes": {"bar": "missed, with an error in a change of 0.63 eV, where 0.5 was allowed and predicting no change gives 1.03", "least_change_taken_as_resolved": "0.65 eV"}}, "failed": {"barrier for electrons": "an error in a change of 1.63 eV, against a bar of 0.50 and 1.60 for predicting no change"}}, "caveats": ["The hybrid's gaps of these glasses can miss those of real films by about 2 eV either way. Silica's is 9.9 eV against a measured 8.9 (Afanas'ev and Stesmans, 2000), and MgO's barriers on GaN are 2.3 eV for holes and 0.1 for electrons, against a measured 1.2 and 2.8 (Supardan and colleagues, 2019)."], "caution": "Some of these results are doubtful; see the notes after them.", "against_photoemission": "This very pair wasn't compared. In the check's Al₂O₃ on GaN, the insulator's conduction edge over the channel's valence edge is 0.13 eV above the median of 3 series of measurements (whose values span 0.8 eV), and the barrier for holes is within 0.1 eV of the median of 2 series of measurements (whose values span 0.8 eV). This design may miss by another amount.", "quench_ps": 13.8, "barriers_ev": {"electrons": 2.872, "holes": 1.509}, "r2scan_gap_at_one_k_point_ev": 1.899, "largest_force_left_ev_angstrom": 0.104, "structure_from_learned_potential": {"lattice_angstrom": [[9.567, 5.524, 0.0], [-9.567, 5.524, 0.0], [0.0, 0.0, 46.779]], "sites_fractional": [["Ga", 0.9983, 0.4969, 0.5992], ["Ga", 0.1676, 0.8422, 0.6015], ["Ga", 0.9958, 0.999, 0.601], ["Ga", 0.1704, 0.3416, 0.6008], ["Ga", 0.3399, 0.6692, 0.599], ["Ga", 0.3399, 0.1646, 0.5991], ["Ga", 0.5022, 0.4959, 0.5998], ["Ga", 0.6671, 0.8336, 0.5998], ["Ga", 0.4992, 0.9967, 0.5959], ["Ga", 0.6709, 0.3341, 0.5977], ["Ga", 0.834, 0.669, 0.5996], ["Ga", 0.8326, 0.164, 0.6002], ["N", 0.1676, 0.6699, 0.5888], ["N", 0.3321, 0.9991, 0.5844], ["N", 0.1697, 0.1691, 0.5896], ["N", 0.3373, 0.4999, 0.5859], ["N", 0.5039, 0.8319, 0.5839], ["N", 0.5028, 0.3309, 0.5848], ["N", 0.6652, 0.6654, 0.5864], ["N", 0.8335, 0.9998, 0.5858], ["N", 0.6686, 0.1668, 0.5856], ["N", 0.8358, 0.5027, 0.5859], ["N", 0.0013, 0.8369, 0.5862], ["N", 0.0008, 0.3316, 0.5857], ["Ga", 0.1671, 0.6679, 0.5452], ["Ga", 0.3325, 0.9996, 0.5435], ["Ga", 0.1668, 0.167, 0.5454], ["Ga", 0.3341, 0.4998, 0.5443], ["Ga", 0.501, 0.8326, 0.5433], ["Ga", 0.5002, 0.333, 0.5437], ["Ga", 0.6661, 0.6666, 0.5446], ["Ga", 0.8332, 0.9998, 0.5444], ["Ga", 0.6676, 0.1669, 0.5439], ["Ga", 0.8339, 0.5009, 0.544], ["Ga", 0.0005, 0.8342, 0.5446], ["Ga", 0.0001, 0.3327, 0.5443], ["N", 0.0, 0.5, 0.5306], ["N", 0.1667, 0.8333, 0.5306], ["N", 0.0, 0.0, 0.5306], ["N", 0.1667, 0.3333, 0.5306], ["N", 0.3333, 0.6667, 0.5306], ["N", 0.3333, 0.1667, 0.5306], ["N", 0.5, 0.5, 0.5306], ["N", 0.6667, 0.8333, 0.5306], ["N", 0.5, 0.0, 0.5306], ["N", 0.6667, 0.3333, 0.5306], ["N", 0.8333, 0.6667, 0.5306], ["N", 0.8333, 0.1667, 0.5306], ["Ga", 0.0, 0.5, 0.4887], ["Ga", 0.1667, 0.8333, 0.4887], ["Ga", 0.0, 0.0, 0.4887], ["Ga", 0.1667, 0.3333, 0.4887], ["Ga", 0.3333, 0.6667, 0.4887], ["Ga", 0.3333, 0.1667, 0.4887], ["Ga", 0.5, 0.5, 0.4887], ["Ga", 0.6667, 0.8333, 0.4887], ["Ga", 0.5, 0.0, 0.4887], ["Ga", 0.6667, 0.3333, 0.4887], ["Ga", 0.8333, 0.6667, 0.4887], ["Ga", 0.8333, 0.1667, 0.4887], ["N", 0.1667, 0.6667, 0.4751], ["N", 0.3333, 1.0, 0.4751], ["N", 0.1667, 0.1667, 0.4751], ["N", 0.3333, 0.5, 0.4751], ["N", 0.5, 0.8333, 0.4751], ["N", 0.5, 0.3333, 0.4751], ["N", 0.6667, 0.6667, 0.4751], ["N", 0.8333, 1.0, 0.4751], ["N", 0.6667, 0.1667, 0.4751], ["N", 0.8333, 0.5, 0.4751], ["N", 0.0, 0.8333, 0.4751], ["N", 1.0, 0.3333, 0.4751], ["Ga", 0.1667, 0.6667, 0.4332], ["Ga", 0.3333, 1.0, 0.4332], ["Ga", 0.1667, 0.1667, 0.4332], ["Ga", 0.3333, 0.5, 0.4332], ["Ga", 0.5, 0.8333, 0.4332], ["Ga", 0.5, 0.3333, 0.4332], ["Ga", 0.6667, 0.6667, 0.4332], ["Ga", 0.8333, 1.0, 0.4332], ["Ga", 0.6667, 0.1667, 0.4332], ["Ga", 0.8333, 0.5, 0.4332], ["Ga", 0.0, 0.8333, 0.4332], ["Ga", 1.0, 0.3333, 0.4332], ["N", 0.0, 0.5, 0.4195], ["N", 0.1667, 0.8333, 0.4195], ["N", 0.0, 0.0, 0.4195], ["N", 0.1667, 0.3333, 0.4195], ["N", 0.3333, 0.6667, 0.4195], ["N", 0.3333, 0.1667, 0.4195], ["N", 0.5, 0.5, 0.4195], ["N", 0.6667, 0.8333, 0.4195], ["N", 0.5, 0.0, 0.4195], ["N", 0.6667, 0.3333, 0.4195], ["N", 0.8333, 0.6667, 0.4195], ["N", 0.8333, 0.1667, 0.4195], ["Ga", 0.0, 0.5, 0.3777], ["Ga", 0.1667, 0.8333, 0.3777], ["Ga", 0.0, 0.0, 0.3777], ["Ga", 0.1667, 0.3333, 0.3777], ["Ga", 0.3333, 0.6667, 0.3777], ["Ga", 0.3333, 0.1667, 0.3777], ["Ga", 0.5, 0.5, 0.3777], ["Ga", 0.6667, 0.8333, 0.3777], ["Ga", 0.5, 0.0, 0.3777], ["Ga", 0.6667, 0.3333, 0.3777], ["Ga", 0.8333, 0.6667, 0.3777], ["Ga", 0.8333, 0.1667, 0.3777], ["N", 0.1667, 0.6667, 0.364], ["N", 0.3333, 1.0, 0.364], ["N", 0.1667, 0.1667, 0.364], ["N", 0.3333, 0.5, 0.364], ["N", 0.5, 0.8333, 0.364], ["N", 0.5, 0.3333, 0.364], ["N", 0.6667, 0.6667, 0.364], ["N", 0.8333, 1.0, 0.364], ["N", 0.6667, 0.1667, 0.364], ["N", 0.8333, 0.5, 0.364], ["N", 0.0, 0.8333, 0.364], ["N", 1.0, 0.3333, 0.364], ["H", 0.3333, 1.0, 0.3422], ["H", 0.1667, 0.1667, 0.3422], ["H", 0.3333, 0.5, 0.3422], ["H", 0.5, 0.8333, 0.3422], ["H", 0.6667, 0.6667, 0.3422], ["H", 0.6667, 0.1667, 0.3422], ["H", 0.8333, 0.5, 0.3422], ["H", 0.0, 0.8333, 0.3422], ["H", 1.0, 0.3333, 0.3422], ["Ga", 0.9987, 0.5062, 0.0011], ["Ga", 0.1641, 0.8326, 0.0003], ["Ga", 0.9969, 0.9987, 0.0018], ["Ga", 0.1634, 0.3351, 0.0018], ["Ga", 0.3337, 0.6759, 0.9998], ["Ga", 0.3316, 0.1698, 0.9992], ["Ga", 0.496, 0.4981, 0.9993], ["Ga", 0.6604, 0.8308, 0.9992], ["Ga", 0.5026, 0.0055, 0.0016], ["Ga", 0.6742, 0.3396, 0.0022], ["Ga", 0.8317, 0.6624, 0.9993], ["Ga", 0.8303, 0.1661, 0.0007], ["N", 0.169, 0.6711, 0.0146], ["N", 0.3327, 0.0042, 0.0127], ["N", 0.1665, 0.1682, 0.0143], ["N", 0.3304, 0.5057, 0.0129], ["N", 0.4987, 0.8364, 0.0148], ["N", 0.5002, 0.3319, 0.013], ["N", 0.663, 0.6653, 0.0124], ["N", 0.8291, 0.9981, 0.0133], ["N", 0.6681, 0.1688, 0.0149], ["N", 0.8352, 0.5037, 0.0165], ["N", 0.9972, 0.8328, 0.0137], ["N", 0.9968, 0.3349, 0.0133], ["Ga", 0.1674, 0.6673, 0.0558], ["Ga", 0.3332, 0.0007, 0.0552], ["Ga", 0.1672, 0.1667, 0.0559], ["Ga", 0.3335, 0.5017, 0.0552], ["Ga", 0.4998, 0.8332, 0.0558], ["Ga", 0.5001, 0.333, 0.0553], ["Ga", 0.6666, 0.6664, 0.0547], ["Ga", 0.8322, 0.9993, 0.0555], ["Ga", 0.6671, 0.167, 0.0562], ["Ga", 0.834, 0.501, 0.0566], ["Ga", 0.9993, 0.8322, 0.0554], ["Ga", 0.9993, 0.3339, 0.0555], ["N", 0.0, 0.5, 0.0692], ["N", 0.1667, 0.8333, 0.0692], ["N", 0.0, 0.0, 0.0692], ["N", 0.1667, 0.3333, 0.0692], ["N", 0.3333, 0.6667, 0.0692], ["N", 0.3333, 0.1667, 0.0692], ["N", 0.5, 0.5, 0.0692], ["N", 0.6667, 0.8333, 0.0692], ["N", 0.5, 0.0, 0.0692], ["N", 0.6667, 0.3333, 0.0692], ["N", 0.8333, 0.6667, 0.0692], ["N", 0.8333, 0.1667, 0.0692], ["Ga", 0.0, 0.5, 0.111], ["Ga", 0.1667, 0.8333, 0.111], ["Ga", 0.0, 0.0, 0.111], ["Ga", 0.1667, 0.3333, 0.111], ["Ga", 0.3333, 0.6667, 0.111], ["Ga", 0.3333, 0.1667, 0.111], ["Ga", 0.5, 0.5, 0.111], ["Ga", 0.6667, 0.8333, 0.111], ["Ga", 0.5, 0.0, 0.111], ["Ga", 0.6667, 0.3333, 0.111], ["Ga", 0.8333, 0.6667, 0.111], ["Ga", 0.8333, 0.1667, 0.111], ["N", 0.1667, 0.6667, 0.1247], ["N", 0.3333, 1.0, 0.1247], ["N", 0.1667, 0.1667, 0.1247], ["N", 0.3333, 0.5, 0.1247], ["N", 0.5, 0.8333, 0.1247], ["N", 0.5, 0.3333, 0.1247], ["N", 0.6667, 0.6667, 0.1247], ["N", 0.8333, 1.0, 0.1247], ["N", 0.6667, 0.1667, 0.1247], ["N", 0.8333, 0.5, 0.1247], ["N", 0.0, 0.8333, 0.1247], ["N", 1.0, 0.3333, 0.1247], ["Ga", 0.1667, 0.6667, 0.1666], ["Ga", 0.3333, 1.0, 0.1666], ["Ga", 0.1667, 0.1667, 0.1666], ["Ga", 0.3333, 0.5, 0.1666], ["Ga", 0.5, 0.8333, 0.1666], ["Ga", 0.5, 0.3333, 0.1666], ["Ga", 0.6667, 0.6667, 0.1666], ["Ga", 0.8333, 1.0, 0.1666], ["Ga", 0.6667, 0.1667, 0.1666], ["Ga", 0.8333, 0.5, 0.1666], ["Ga", 0.0, 0.8333, 0.1666], ["Ga", 1.0, 0.3333, 0.1666], ["N", 0.0, 0.5, 0.1802], ["N", 0.1667, 0.8333, 0.1802], ["N", 0.0, 0.0, 0.1802], ["N", 0.1667, 0.3333, 0.1802], ["N", 0.3333, 0.6667, 0.1802], ["N", 0.3333, 0.1667, 0.1802], ["N", 0.5, 0.5, 0.1802], ["N", 0.6667, 0.8333, 0.1802], ["N", 0.5, 0.0, 0.1802], ["N", 0.6667, 0.3333, 0.1802], ["N", 0.8333, 0.6667, 0.1802], ["N", 0.8333, 0.1667, 0.1802], ["Ga", 0.0, 0.5, 0.2221], ["Ga", 0.1667, 0.8333, 0.2221], ["Ga", 0.0, 0.0, 0.2221], ["Ga", 0.1667, 0.3333, 0.2221], ["Ga", 0.3333, 0.6667, 0.2221], ["Ga", 0.3333, 0.1667, 0.2221], ["Ga", 0.5, 0.5, 0.2221], ["Ga", 0.6667, 0.8333, 0.2221], ["Ga", 0.5, 0.0, 0.2221], ["Ga", 0.6667, 0.3333, 0.2221], ["Ga", 0.8333, 0.6667, 0.2221], ["Ga", 0.8333, 0.1667, 0.2221], ["N", 0.1667, 0.6667, 0.2358], ["N", 0.3333, 1.0, 0.2358], ["N", 0.1667, 0.1667, 0.2358], ["N", 0.3333, 0.5, 0.2358], ["N", 0.5, 0.8333, 0.2358], ["N", 0.5, 0.3333, 0.2358], ["N", 0.6667, 0.6667, 0.2358], ["N", 0.8333, 1.0, 0.2358], ["N", 0.6667, 0.1667, 0.2358], ["N", 0.8333, 0.5, 0.2358], ["N", 0.0, 0.8333, 0.2358], ["N", 1.0, 0.3333, 0.2358], ["H", 0.3333, 1.0, 0.2576], ["H", 0.1667, 0.1667, 0.2576], ["H", 0.3333, 0.5, 0.2576], ["H", 0.5, 0.8333, 0.2576], ["H", 0.6667, 0.6667, 0.2576], ["H", 0.6667, 0.1667, 0.2576], ["H", 0.8333, 0.5, 0.2576], ["H", 0.0, 0.8333, 0.2576], ["H", 1.0, 0.3333, 0.2576], ["Al", 0.8076, 0.3046, 0.661], ["O", 0.1326, 0.155, 0.6753], ["O", 0.5757, 0.4091, 0.831], ["O", 0.0427, 0.2252, 0.8345], ["O", 0.22, 0.1519, 0.8682], ["O", 0.5389, 0.015, 0.9625], ["O", 0.7546, 0.1816, 0.7705], ["O", 0.342, 0.7385, 0.9595], ["Al", 0.7332, 0.1689, 0.8066], ["O", 0.325, 0.2448, 0.8219], ["Al", 0.0043, 0.4816, 0.8968], ["Si", 0.9052, 0.2485, 0.7544], ["O", 0.8684, 0.3314, 0.8221], ["Si", 0.2997, 0.3226, 0.9468], ["O", 0.9334, 0.3776, 0.7347], ["Al", 0.2377, 0.4643, 0.8933], ["O", 0.1686, 0.5489, 0.9176], ["O", 0.0763, 0.9822, 0.8146], ["O", 0.4931, 0.3031, 0.6852], ["O", 0.7619, 0.3792, 0.8727], ["O", 0.6905, 0.2157, 0.6879], ["O", 0.7638, 0.7919, 0.823], ["Si", 0.1806, 0.7564, 0.7447], ["Al", 0.3685, 0.805, 0.8885], ["O", 0.6028, 0.2004, 0.8227], ["Al", 0.6673, 0.5942, 0.8179], ["O", 0.0068, 0.1411, 0.9097], ["Si", 0.4776, 0.9477, 0.715], ["O", 0.1848, 0.9087, 0.6393], ["O", 0.0887, 0.9318, 0.9111], ["Al", 0.9895, 0.1521, 0.946], ["O", 0.0262, 0.2989, 0.7786], ["Al", 0.1038, 0.9749, 0.6669], ["O", 0.6145, 0.8196, 0.961], ["O", 0.7038, 0.4184, 0.7308], ["O", 0.4638, 0.9502, 0.6331], ["O", 0.5507, 0.56, 0.7347], ["O", 0.9566, 0.8293, 0.681], ["O", 0.8265, 0.568, 0.8257], ["O", 0.8362, 0.6936, 0.6375], ["Al", 0.8034, 0.8328, 0.6615], ["O", 0.4016, 0.7895, 0.821], ["O", 0.7063, 0.4631, 0.9212], ["O", 0.4875, 0.7112, 0.6847], ["O", 0.2884, 0.2005, 0.7277], ["O", 0.1786, 0.3996, 0.6392], ["O", 0.9638, 0.4514, 0.6383], ["O", 0.3444, 0.649, 0.875], ["O", 0.0164, 0.5582, 0.9639], ["O", 0.6464, 0.9935, 0.8196], ["Al", 0.1405, 0.9803, 0.9466], ["Al", 0.0398, 0.356, 0.8134], ["O", 0.9737, 0.2995, 0.678], ["O", 0.3868, 0.6781, 0.6367], ["O", 0.8828, 0.3846, 0.9245], ["Al", 0.7505, 0.2356, 0.9418], ["O", 0.5159, 0.8881, 0.9142], ["O", 0.8224, 0.9841, 0.6859], ["Al", 0.2911, 0.2686, 0.6948], ["O", 0.2098, 0.6745, 0.7689], ["Si", 0.7782, 0.9754, 0.7206], ["Al", 0.0651, 0.7682, 0.893], ["Al", 0.2901, 0.0474, 0.7268], ["O", 0.324, 0.8283, 0.7257], ["O", 0.8299, 0.1649, 0.6394], ["Si", 0.6463, 0.3424, 0.8976], ["Al", 0.8543, 0.6469, 0.673], ["Al", 0.3572, 0.576, 0.8418], ["O", 0.006, 0.0102, 0.9615], ["O", 0.1806, 0.5667, 0.6773], ["O", 0.3648, 0.4496, 0.6879], ["O", 0.6695, 0.8463, 0.6398], ["Al", 0.4679, 0.2356, 0.8069], ["Al", 0.4767, 0.9775, 0.8284], ["Si", 0.8506, 0.517, 0.9427], ["Al", 0.9246, 0.887, 0.8388], ["O", 0.6726, 0.3362, 0.6391], ["O", 0.1959, 0.5231, 0.8204], ["Al", 0.8948, 0.4968, 0.7214], ["O", 0.1476, 0.2974, 0.9618], ["O", 0.5068, 0.2964, 0.7728], ["Al", 0.5987, 0.811, 0.8121], ["Al", 0.9473, 0.1832, 0.8715], ["O", 0.581, 0.7914, 0.7762], ["Al", 0.7342, 0.3834, 0.8362], ["O", 0.4651, 0.9619, 0.8669], ["O", 0.9628, 0.9929, 0.6409], ["O", 0.4986, 0.4416, 0.6376], ["O", 0.821, 0.6262, 0.962], ["O", 0.7721, 0.8383, 0.7333], ["Si", 0.5045, 0.8632, 0.9494], ["Al", 0.3564, 0.9884, 0.6573], ["Si", 0.0763, 0.4352, 0.659], ["O", 0.4326, 0.4372, 0.9634], ["Al", 0.151, 0.1498, 0.833], ["O", 0.7713, 0.1103, 0.8777], ["O", 0.6823, 0.5968, 0.7795], ["O", 0.0535, 0.3664, 0.8799], ["Al", 0.6528, 0.7147, 0.7569], ["O", 0.895, 0.1208, 0.7344], ["O", 0.5195, 0.6315, 0.826], ["O", 0.4741, 0.0916, 0.7255], ["O", 0.0303, 0.6678, 0.7303], ["O", 0.497, 0.3007, 0.8849], ["O", 0.9507, 0.0147, 0.8635], ["Al", 0.3347, 0.5701, 0.6677], ["Al", 0.9512, 0.1324, 0.6647], ["Al", 0.1877, 0.927, 0.7975], ["O", 0.3237, 0.4279, 0.8619], ["O", 0.4001, 0.1642, 0.6386], ["O", 0.8676, 0.5045, 0.6841], ["O", 0.128, 0.7571, 0.8139], ["O", 0.2859, 0.1627, 0.9553], ["O", 0.1965, 0.9138, 0.7573], ["Al", 0.6103, 0.0499, 0.8908], ["O", 0.4579, 0.9332, 0.6806], ["Al", 0.0785, 0.0558, 0.8903], ["O", 0.1671, 0.8495, 0.9608], ["Al", 0.2392, 0.6851, 0.8044], ["Si", 0.5224, 0.3202, 0.6506], ["Al", 0.9931, 0.6661, 0.8397], ["Al", 0.5133, 0.838, 0.6554], ["Al", 0.6001, 0.4516, 0.7557], ["O", 0.2348, 0.8083, 0.907], ["O", 0.3635, 0.0258, 0.8087], ["O", 0.8425, 0.159, 0.9593], ["Al", 0.5401, 0.5942, 0.6985], ["Al", 0.3914, 0.3142, 0.859], ["O", 0.0496, 0.6148, 0.8693], ["O", 0.7406, 0.352, 0.9659], ["O", 0.6228, 0.1877, 0.9133], ["O", 0.2564, 0.0031, 0.6886], ["Al", 0.1602, 0.6825, 0.9395], ["O", 0.6206, 0.9559, 0.7233], ["O", 0.2878, 0.3616, 0.915], ["O", 0.7006, 0.6574, 0.6816], ["O", 0.9807, 0.6366, 0.9193], ["Al", 0.6004, 0.2625, 0.7102], ["O", 0.99, 0.8, 0.8605]]}, "structure_after_r2scan": {"lattice_angstrom": [[9.567, 5.524, 0.0], [-9.567, 5.524, 0.0], [0.0, 0.0, 46.779]], "sites_fractional": [["Ga", 0.997, 0.495, 0.5996], ["Ga", 0.1664, 0.8405, 0.6017], ["Ga", 0.9946, 0.9971, 0.6015], ["Ga", 0.169, 0.3399, 0.601], ["Ga", 0.3387, 0.6674, 0.5995], ["Ga", 0.3383, 0.1626, 0.5995], ["Ga", 0.5009, 0.4937, 0.6001], ["Ga", 0.6656, 0.8312, 0.6002], ["Ga", 0.4977, 0.9944, 0.5965], ["Ga", 0.6692, 0.3319, 0.5982], ["Ga", 0.8329, 0.667, 0.5999], ["Ga", 0.8316, 0.1619, 0.6005], ["N", 0.1664, 0.6679, 0.5889], ["N", 0.3313, 0.9978, 0.5846], ["N", 0.1684, 0.1675, 0.5896], ["N", 0.3364, 0.4984, 0.5861], ["N", 0.5027, 0.8302, 0.5842], ["N", 0.5014, 0.3287, 0.585], ["N", 0.664, 0.6633, 0.5866], ["N", 0.8322, 0.9974, 0.586], ["N", 0.6672, 0.1648, 0.5859], ["N", 0.8343, 0.5003, 0.5861], ["N", 0.0001, 0.8353, 0.5863], ["N", 0.9997, 0.3303, 0.5859], ["Ga", 0.1669, 0.6678, 0.5455], ["Ga", 0.3324, 0.9996, 0.5437], ["Ga", 0.1667, 0.167, 0.5456], ["Ga", 0.334, 0.4996, 0.5446], ["Ga", 0.501, 0.8325, 0.5436], ["Ga", 0.5001, 0.3329, 0.5439], ["Ga", 0.666, 0.6665, 0.5448], ["Ga", 0.833, 0.9997, 0.5446], ["Ga", 0.6675, 0.1667, 0.5442], ["Ga", 0.8338, 0.5008, 0.5443], ["Ga", 0.0005, 0.8341, 0.5449], ["Ga", 0.0, 0.3325, 0.5445], ["N", 0.0, 0.5, 0.5306], ["N", 0.1667, 0.8333, 0.5306], ["N", 0.0, 0.0, 0.5306], ["N", 0.1667, 0.3333, 0.5306], ["N", 0.3333, 0.6667, 0.5306], ["N", 0.3333, 0.1667, 0.5306], ["N", 0.5, 0.5, 0.5306], ["N", 0.6667, 0.8333, 0.5306], ["N", 0.5, 0.0, 0.5306], ["N", 0.6667, 0.3333, 0.5306], ["N", 0.8333, 0.6667, 0.5306], ["N", 0.8333, 0.1667, 0.5306], ["Ga", 0.0, 0.5, 0.4887], ["Ga", 0.1667, 0.8333, 0.4887], ["Ga", 0.0, 0.0, 0.4887], ["Ga", 0.1667, 0.3333, 0.4887], ["Ga", 0.3333, 0.6667, 0.4887], ["Ga", 0.3333, 0.1667, 0.4887], ["Ga", 0.5, 0.5, 0.4887], ["Ga", 0.6667, 0.8333, 0.4887], ["Ga", 0.5, 0.0, 0.4887], ["Ga", 0.6667, 0.3333, 0.4887], ["Ga", 0.8333, 0.6667, 0.4887], ["Ga", 0.8333, 0.1667, 0.4887], ["N", 0.1667, 0.6667, 0.4751], ["N", 0.3333, 1.0, 0.4751], ["N", 0.1667, 0.1667, 0.4751], ["N", 0.3333, 0.5, 0.4751], ["N", 0.5, 0.8333, 0.4751], ["N", 0.5, 0.3333, 0.4751], ["N", 0.6667, 0.6667, 0.4751], ["N", 0.8333, 1.0, 0.4751], ["N", 0.6667, 0.1667, 0.4751], ["N", 0.8333, 0.5, 0.4751], ["N", 0.0, 0.8333, 0.4751], ["N", 1.0, 0.3333, 0.4751], ["Ga", 0.1667, 0.6667, 0.4332], ["Ga", 0.3333, 1.0, 0.4332], ["Ga", 0.1667, 0.1667, 0.4332], ["Ga", 0.3333, 0.5, 0.4332], ["Ga", 0.5, 0.8333, 0.4332], ["Ga", 0.5, 0.3333, 0.4332], ["Ga", 0.6667, 0.6667, 0.4332], ["Ga", 0.8333, 1.0, 0.4332], ["Ga", 0.6667, 0.1667, 0.4332], ["Ga", 0.8333, 0.5, 0.4332], ["Ga", 0.0, 0.8333, 0.4332], ["Ga", 1.0, 0.3333, 0.4332], ["N", 0.0, 0.5, 0.4195], ["N", 0.1667, 0.8333, 0.4195], ["N", 0.0, 0.0, 0.4195], ["N", 0.1667, 0.3333, 0.4195], ["N", 0.3333, 0.6667, 0.4195], ["N", 0.3333, 0.1667, 0.4195], ["N", 0.5, 0.5, 0.4195], ["N", 0.6667, 0.8333, 0.4195], ["N", 0.5, 0.0, 0.4195], ["N", 0.6667, 0.3333, 0.4195], ["N", 0.8333, 0.6667, 0.4195], ["N", 0.8333, 0.1667, 0.4195], ["Ga", 0.0, 0.5, 0.3777], ["Ga", 0.1667, 0.8333, 0.3777], ["Ga", 0.0, 0.0, 0.3777], ["Ga", 0.1667, 0.3333, 0.3777], ["Ga", 0.3333, 0.6667, 0.3777], ["Ga", 0.3333, 0.1667, 0.3777], ["Ga", 0.5, 0.5, 0.3777], ["Ga", 0.6667, 0.8333, 0.3777], ["Ga", 0.5, 0.0, 0.3777], ["Ga", 0.6667, 0.3333, 0.3777], ["Ga", 0.8333, 0.6667, 0.3777], ["Ga", 0.8333, 0.1667, 0.3777], ["N", 0.1667, 0.6667, 0.364], ["N", 0.3333, 1.0, 0.364], ["N", 0.1667, 0.1667, 0.364], ["N", 0.3333, 0.5, 0.364], ["N", 0.5, 0.8333, 0.364], ["N", 0.5, 0.3333, 0.364], ["N", 0.6667, 0.6667, 0.364], ["N", 0.8333, 1.0, 0.364], ["N", 0.6667, 0.1667, 0.364], ["N", 0.8333, 0.5, 0.364], ["N", 0.0, 0.8333, 0.364], ["N", 1.0, 0.3333, 0.364], ["H", 0.3333, 1.0, 0.3422], ["H", 0.1667, 0.1667, 0.3422], ["H", 0.3333, 0.5, 0.3422], ["H", 0.5, 0.8333, 0.3422], ["H", 0.6667, 0.6667, 0.3422], ["H", 0.6667, 0.1667, 0.3422], ["H", 0.8333, 0.5, 0.3422], ["H", 0.0, 0.8333, 0.3422], ["H", 1.0, 0.3333, 0.3422], ["Ga", 0.9996, 0.5062, 0.0005], ["Ga", 0.1648, 0.8324, 0.9997], ["Ga", 0.9983, 0.9988, 0.0012], ["Ga", 0.1647, 0.335, 0.0013], ["Ga", 0.3346, 0.6762, 0.9993], ["Ga", 0.3326, 0.17, 0.9987], ["Ga", 0.4968, 0.4982, 0.9989], ["Ga", 0.6614, 0.8311, 0.9985], ["Ga", 0.5034, 0.0053, 0.0008], ["Ga", 0.6754, 0.3393, 0.0015], ["Ga", 0.8324, 0.6618, 0.9986], ["Ga", 0.8315, 0.1664, 0.9999], ["N", 0.17, 0.6713, 0.0143], ["N", 0.3337, 0.0043, 0.0124], ["N", 0.1677, 0.1682, 0.0141], ["N", 0.3312, 0.5058, 0.0127], ["N", 0.4997, 0.8366, 0.0145], ["N", 0.5016, 0.3322, 0.0127], ["N", 0.664, 0.6655, 0.0121], ["N", 0.8305, 0.9986, 0.0128], ["N", 0.6692, 0.1685, 0.0144], ["N", 0.836, 0.5035, 0.0162], ["N", 0.9978, 0.8325, 0.0134], ["N", 0.998, 0.3349, 0.013], ["Ga", 0.1676, 0.6674, 0.0555], ["Ga", 0.3333, 0.0008, 0.0549], ["Ga", 0.1673, 0.1667, 0.0557], ["Ga", 0.3334, 0.5018, 0.055], ["Ga", 0.4998, 0.8333, 0.0556], ["Ga", 0.5001, 0.3329, 0.055], ["Ga", 0.6667, 0.6665, 0.0544], ["Ga", 0.8322, 0.9993, 0.0551], ["Ga", 0.6671, 0.167, 0.0557], ["Ga", 0.834, 0.501, 0.0563], ["Ga", 0.9992, 0.8322, 0.0551], ["Ga", 0.9993, 0.3339, 0.0552], ["N", 0.0, 0.5, 0.0692], ["N", 0.1667, 0.8333, 0.0692], ["N", 0.0, 0.0, 0.0692], ["N", 0.1667, 0.3333, 0.0692], ["N", 0.3333, 0.6667, 0.0692], ["N", 0.3333, 0.1667, 0.0692], ["N", 0.5, 0.5, 0.0692], ["N", 0.6667, 0.8333, 0.0692], ["N", 0.5, 0.0, 0.0692], ["N", 0.6667, 0.3333, 0.0692], ["N", 0.8333, 0.6667, 0.0692], ["N", 0.8333, 0.1667, 0.0692], ["Ga", 0.0, 0.5, 0.111], ["Ga", 0.1667, 0.8333, 0.111], ["Ga", 0.0, 0.0, 0.111], ["Ga", 0.1667, 0.3333, 0.111], ["Ga", 0.3333, 0.6667, 0.111], ["Ga", 0.3333, 0.1667, 0.111], ["Ga", 0.5, 0.5, 0.111], ["Ga", 0.6667, 0.8333, 0.111], ["Ga", 0.5, 0.0, 0.111], ["Ga", 0.6667, 0.3333, 0.111], ["Ga", 0.8333, 0.6667, 0.111], ["Ga", 0.8333, 0.1667, 0.111], ["N", 0.1667, 0.6667, 0.1247], ["N", 0.3333, 1.0, 0.1247], ["N", 0.1667, 0.1667, 0.1247], ["N", 0.3333, 0.5, 0.1247], ["N", 0.5, 0.8333, 0.1247], ["N", 0.5, 0.3333, 0.1247], ["N", 0.6667, 0.6667, 0.1247], ["N", 0.8333, 1.0, 0.1247], ["N", 0.6667, 0.1667, 0.1247], ["N", 0.8333, 0.5, 0.1247], ["N", 0.0, 0.8333, 0.1247], ["N", 1.0, 0.3333, 0.1247], ["Ga", 0.1667, 0.6667, 0.1666], ["Ga", 0.3333, 1.0, 0.1666], ["Ga", 0.1667, 0.1667, 0.1666], ["Ga", 0.3333, 0.5, 0.1666], ["Ga", 0.5, 0.8333, 0.1666], ["Ga", 0.5, 0.3333, 0.1666], ["Ga", 0.6667, 0.6667, 0.1666], ["Ga", 0.8333, 1.0, 0.1666], ["Ga", 0.6667, 0.1667, 0.1666], ["Ga", 0.8333, 0.5, 0.1666], ["Ga", 0.0, 0.8333, 0.1666], ["Ga", 1.0, 0.3333, 0.1666], ["N", 0.0, 0.5, 0.1802], ["N", 0.1667, 0.8333, 0.1802], ["N", 0.0, 0.0, 0.1802], ["N", 0.1667, 0.3333, 0.1802], ["N", 0.3333, 0.6667, 0.1802], ["N", 0.3333, 0.1667, 0.1802], ["N", 0.5, 0.5, 0.1802], ["N", 0.6667, 0.8333, 0.1802], ["N", 0.5, 0.0, 0.1802], ["N", 0.6667, 0.3333, 0.1802], ["N", 0.8333, 0.6667, 0.1802], ["N", 0.8333, 0.1667, 0.1802], ["Ga", 0.0, 0.5, 0.2221], ["Ga", 0.1667, 0.8333, 0.2221], ["Ga", 0.0, 0.0, 0.2221], ["Ga", 0.1667, 0.3333, 0.2221], ["Ga", 0.3333, 0.6667, 0.2221], ["Ga", 0.3333, 0.1667, 0.2221], ["Ga", 0.5, 0.5, 0.2221], ["Ga", 0.6667, 0.8333, 0.2221], ["Ga", 0.5, 0.0, 0.2221], ["Ga", 0.6667, 0.3333, 0.2221], ["Ga", 0.8333, 0.6667, 0.2221], ["Ga", 0.8333, 0.1667, 0.2221], ["N", 0.1667, 0.6667, 0.2358], ["N", 0.3333, 1.0, 0.2358], ["N", 0.1667, 0.1667, 0.2358], ["N", 0.3333, 0.5, 0.2358], ["N", 0.5, 0.8333, 0.2358], ["N", 0.5, 0.3333, 0.2358], ["N", 0.6667, 0.6667, 0.2358], ["N", 0.8333, 1.0, 0.2358], ["N", 0.6667, 0.1667, 0.2358], ["N", 0.8333, 0.5, 0.2358], ["N", 0.0, 0.8333, 0.2358], ["N", 1.0, 0.3333, 0.2358], ["H", 0.3333, 1.0, 0.2576], ["H", 0.1667, 0.1667, 0.2576], ["H", 0.3333, 0.5, 0.2576], ["H", 0.5, 0.8333, 0.2576], ["H", 0.6667, 0.6667, 0.2576], ["H", 0.6667, 0.1667, 0.2576], ["H", 0.8333, 0.5, 0.2576], ["H", 0.0, 0.8333, 0.2576], ["H", 1.0, 0.3333, 0.2576], ["Al", 0.8051, 0.3015, 0.6614], ["O", 0.1302, 0.1525, 0.6755], ["O", 0.5763, 0.4071, 0.8308], ["O", 0.0434, 0.2236, 0.8341], ["O", 0.2206, 0.1496, 0.8676], ["O", 0.5399, 0.014, 0.9618], ["O", 0.7547, 0.1795, 0.7702], ["O", 0.3434, 0.7382, 0.9591], ["Al", 0.7344, 0.1665, 0.8063], ["O", 0.3258, 0.2429, 0.8215], ["Al", 0.0065, 0.4806, 0.8963], ["Si", 0.905, 0.2462, 0.7542], ["O", 0.8689, 0.3297, 0.8217], ["Si", 0.3004, 0.3219, 0.9464], ["O", 0.933, 0.375, 0.7343], ["Al", 0.2391, 0.4634, 0.8929], ["O", 0.1697, 0.5466, 0.9175], ["O", 0.0764, 0.9805, 0.8143], ["O", 0.4903, 0.2991, 0.6856], ["O", 0.7621, 0.3776, 0.8723], ["O", 0.6864, 0.2112, 0.6878], ["O", 0.7642, 0.7897, 0.8225], ["Si", 0.1786, 0.7525, 0.7448], ["Al", 0.3692, 0.804, 0.8878], ["O", 0.604, 0.1982, 0.8223], ["Al", 0.668, 0.5921, 0.8178], ["O", 0.0092, 0.1401, 0.909], ["Si", 0.4757, 0.9447, 0.7154], ["O", 0.1832, 0.9073, 0.6394], ["O", 0.0885, 0.9297, 0.9105], ["Al", 0.9911, 0.1508, 0.9452], ["O", 0.0262, 0.2965, 0.7782], ["Al", 0.1016, 0.9724, 0.6672], ["O", 0.6157, 0.8194, 0.9604], ["O", 0.703, 0.4154, 0.7306], ["O", 0.4605, 0.9462, 0.6335], ["O", 0.5505, 0.5568, 0.7347], ["O", 0.9546, 0.8268, 0.6811], ["O", 0.8276, 0.5661, 0.8254], ["O", 0.834, 0.691, 0.6377], ["Al", 0.8011, 0.8301, 0.6618], ["O", 0.4024, 0.7874, 0.8205], ["O", 0.7066, 0.4609, 0.9208], ["O", 0.4853, 0.7081, 0.6851], ["O", 0.2834, 0.1957, 0.7282], ["O", 0.1766, 0.3965, 0.6394], ["O", 0.9621, 0.4482, 0.6387], ["O", 0.3455, 0.6479, 0.8746], ["O", 0.0177, 0.5581, 0.9634], ["O", 0.6474, 0.9907, 0.819], ["Al", 0.1421, 0.9791, 0.9458], ["Al", 0.0403, 0.354, 0.813], ["O", 0.9708, 0.2961, 0.6783], ["O", 0.384, 0.6752, 0.6372], ["O", 0.8847, 0.384, 0.9239], ["Al", 0.7528, 0.2352, 0.9411], ["O", 0.5168, 0.8869, 0.9135], ["O", 0.8191, 0.9807, 0.6861], ["Al", 0.2876, 0.2653, 0.6954], ["O", 0.2083, 0.6704, 0.7688], ["Si", 0.7764, 0.972, 0.7208], ["Al", 0.0664, 0.767, 0.8924], ["Al", 0.2871, 0.0437, 0.7271], ["O", 0.3221, 0.8248, 0.7258], ["O", 0.8288, 0.1633, 0.6395], ["Si", 0.6465, 0.3403, 0.8971], ["Al", 0.8519, 0.6446, 0.6733], ["Al", 0.3579, 0.574, 0.8415], ["O", 0.0084, 0.0099, 0.961], ["O", 0.1784, 0.5626, 0.6778], ["O", 0.3633, 0.4462, 0.6882], ["O", 0.6666, 0.8429, 0.6402], ["Al", 0.4688, 0.2336, 0.8067], ["Al", 0.4783, 0.9756, 0.8277], ["Si", 0.8518, 0.5158, 0.9421], ["Al", 0.9246, 0.8849, 0.8383], ["O", 0.6699, 0.3328, 0.6394], ["O", 0.1964, 0.5206, 0.8201], ["Al", 0.8935, 0.4936, 0.7213], ["O", 0.1478, 0.296, 0.9614], ["O", 0.5062, 0.2936, 0.7726], ["Al", 0.5986, 0.8076, 0.8117], ["Al", 0.9483, 0.1819, 0.8709], ["O", 0.5794, 0.7869, 0.7759], ["Al", 0.7345, 0.3815, 0.8357], ["O", 0.4663, 0.9609, 0.8662], ["O", 0.9603, 0.9902, 0.6412], ["O", 0.4954, 0.4375, 0.6378], ["O", 0.8217, 0.6247, 0.9614], ["O", 0.771, 0.835, 0.7333], ["Si", 0.5055, 0.8624, 0.9486], ["Al", 0.3539, 0.9852, 0.6578], ["Si", 0.0741, 0.4314, 0.6594], ["O", 0.4328, 0.4368, 0.9632], ["Al", 0.1518, 0.1486, 0.8324], ["O", 0.7725, 0.1091, 0.8773], ["O", 0.6838, 0.5944, 0.7794], ["O", 0.0546, 0.3644, 0.8797], ["Al", 0.6522, 0.711, 0.757], ["O", 0.8941, 0.1177, 0.7343], ["O", 0.5194, 0.628, 0.8256], ["O", 0.4714, 0.0884, 0.7256], ["O", 0.0286, 0.6645, 0.7303], ["O", 0.4968, 0.298, 0.8845], ["O", 0.9509, 0.0131, 0.8629], ["Al", 0.3326, 0.5665, 0.6681], ["Al", 0.9483, 0.1292, 0.6651], ["Al", 0.1881, 0.9251, 0.7976], ["O", 0.325, 0.4263, 0.8617], ["O", 0.3982, 0.161, 0.6389], ["O", 0.8658, 0.502, 0.684], ["O", 0.1292, 0.7553, 0.8138], ["O", 0.2858, 0.1618, 0.9551], ["O", 0.1953, 0.9099, 0.7575], ["Al", 0.611, 0.0488, 0.8901], ["O", 0.4552, 0.93, 0.681], ["Al", 0.0788, 0.0529, 0.8895], ["O", 0.1673, 0.8481, 0.9604], ["Al", 0.2396, 0.6824, 0.8042], ["Si", 0.5198, 0.3168, 0.651], ["Al", 0.994, 0.6642, 0.8394], ["Al", 0.5108, 0.8349, 0.6559], ["Al", 0.6005, 0.449, 0.7557], ["O", 0.236, 0.8076, 0.9065], ["O", 0.3642, 0.0238, 0.8084], ["O", 0.8447, 0.1585, 0.9587], ["Al", 0.5382, 0.5912, 0.6988], ["Al", 0.3919, 0.3122, 0.8585], ["O", 0.0513, 0.6138, 0.869], ["O", 0.7421, 0.3508, 0.9653], ["O", 0.6239, 0.1861, 0.9128], ["O", 0.2538, 0.0003, 0.6888], ["Al", 0.1614, 0.6816, 0.9388], ["O", 0.6188, 0.9527, 0.7235], ["O", 0.2891, 0.3613, 0.9147], ["O", 0.6979, 0.6546, 0.6817], ["O", 0.9818, 0.6355, 0.9188], ["Al", 0.5983, 0.2587, 0.7105], ["O", 0.9912, 0.7988, 0.8601]]}, "definitions": "The barrier for holes is the channel's valence edge less the insulator's, and that for electrons is the insulator's conduction edge less the channel's. By our own rule, the glass's valence edge passes over one filled level for every 20 anions, which in oxides usually puts it 0.2 to 0.7 eV under the highest, and with nitrogen can put it further. Its conduction edge passes over up to as many empty levels that are spread over fewer than ten atoms.", "notes_on_the_results": {"known_limit": "Against 12 measured cases on GaN and SiC, ten of this method's conduction edges were within about 0.8 eV, as often high as low. MgO's was about 3 eV too low, and that of an oxide of Al and Ti 1.5 eV too high. So a change in the barrier for electrons between insulators was no better than predicting none. "}, "run_times": ["r²SCAN and HSE06 on the channel's crystal (4 atoms): 11 s on 16 vCPUs (Intel Xeon).", "melt, quench and vibrations of the glass with PET-MAD, 6 runs (117 atoms): 1,820 to 1,961 s each on 4 vCPUs (AMD EPYC).", "r²SCAN relaxation of the glass in the DFT code, 6 runs (117 atoms): 81 to 266 s each on 16 vCPUs (AMD EPYC).", "levels of the glass in the DFT code, once with HSE06 and twice with dielectric-dependent PBE0, 6 runs (117 atoms): 115 to 319 s each on 16 vCPUs (AMD EPYC).", "melt and quench of the insulator on the channel with PET-MAD, 10 runs (307 atoms): 1,272 to 2,550 s each on 16 vCPUs (AMD EPYC).", "r²SCAN relaxation of the stack in the DFT code, 10 runs (397 atoms): 247 to 591 s each on 16 vCPUs (AMD EPYC, Intel Xeon)."]}